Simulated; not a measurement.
{"formula": "La5O2NS4", "space_group": "C2/m", "property": "point defect", "of": {"defect": "S on O's site", "site": ["O", "4i", 0.4966, 0, 0.0857]}, "method": {"name": "HSE06 supercell at one k-point, with the atoms held where r²SCAN left them after a search in PBEsol, and corrected for its size", "program": "VASP 6.6.1, with our DFT code for the band gap and the permittivities, and pydefect 0.10.1 for the correction", "known_error": "This sort of defect wasn't checked systematically, but donors' levels deeper than 0.1 eV were 0.3 eV from measured ones on average, and anion vacancies' 0.5 eV."}, "notes": ["An electron that might trap itself beside it wasn't sought. Only the nearest neighbours are listed, so longer bonds may be left out.", "The remaining notes are on the crystal's structure and ground state.", "The gap in r²SCAN is typically 20 to 30% too narrow, by our tests."], "caution": "Some of these results are doubtful; see the notes after them.", "structure": {"cell": {"a": 15.784, "b": 4.097, "c": 16.79, "beta": 101.04}, "sites": [["La", "4i", 0.0165, 0, 0.1673], ["La", "4i", 0.0778, 0, 0.5933], ["La", "4i", 0.2667, 0, 0.2064], ["La", "4i", 0.3592, 0, 0.5859], ["La", "4i", 0.3756, 0, 0.9755], ["O", "4i", 0.1379, 0, 0.0964], ["O", "4i", 0.4966, 0, 0.0857], ["N", "4i", 0.0728, 0, 0.4504], ["S", "4i", 0.1785, 0, 0.9005], ["S", "4i", 0.2869, 0, 0.4058], ["S", "4i", 0.3424, 0, 0.7567], ["S", "4i", 0.453, 0, 0.2836]], "relaxed_in": "r²SCAN", "starting_structure": "a calculated one from the Materials Project"}, "values": {"host_band_gap_eV": 2.27, "stable_charges": null, "transition_levels": [{"charges": "+1/0", "above_valence_band_eV": null, "below_conduction_band_eV": null}]}, "ground_state": {"method": "r²SCAN", "program": "our DFT code", "energy_above_hull_meV_per_atom": 3, "magnetic_order": "none"}, "notes_on_the_results": {"notes": ["Charges from +2 to −2 were calculated, in a supercell of 72 atoms whose images lie 10.0 Å apart. There, at one mean-value k-point, away from Γ, VASP relaxed 15 defect structures with PBEsol, and then, with r²SCAN, the best at each charge that the defect held. A relaxation stops, often at its first step in the second functional, once it is predicted to gain under 4 meV more in the first or 8 meV in the second, and that gain is counted. One that runs out of steps may have up to 50 meV left. The size correction (after Kumagai and Oba) uses a static permittivity of 19 to 21 by axis. Of two sites it is on the one that is lowest at a charge of 0, by 0.43 eV in PBEsol. Its other charges were started only there, and on another site its levels may differ.", "VASP then ran HSE06 on two of the defect's structures and on the perfect cell, with the atoms held. Those are the states that were stable in r²SCAN or might become so, and the hybrid hasn't tested any other charge. The valence-band top is the perfect cell's highest level, moved by r²SCAN's step from its k-point to the true top, and the gap of 2.3 eV is HSE06's by our DFT code.", "The study in r²SCAN has these doubts. At a charge of +1 no opposite charge draws the hole, and the perfect crystal may trap one about as deeply, as it did in about half of our other such cases. So that charge's energy and levels aren't settled. Whether a charge more positive than 0 is stable isn't known, since that turns on an energy that this method can't give. The hybrid ran only on its structures, so a level beside a charge of +1 isn't settled here either.", "As the Fermi level rises through the gap, the defect's charge seems to go from +1 to 0. (+1/0) isn't settled, and came out 0.22 eV above the valence-band top and 2.06 eV below the conduction-band bottom. No negative state was found to be stable in the gap.", "Counting from the valence-band top, the study from r²SCAN's energies, in the same gap, has (+1/0) at 0.20 eV. That study's energy at a charge of +1 isn't plain r²SCAN's, whose self-interaction tends to spread a carrier. The trapped hole's energy is taken from its orbital, as calculated in the same structure without that carrier. Not all of that study's levels are settled.", "At a charge of 0, it has 4 La at 2.66 to 2.75 Å and 3 O at 3.08 to 3.19 Å, where O had 4 La at 2.39 to 2.45 Å and 3 O at 2.90 to 3.01 Å. At a charge of +1, with one unpaired electron and 81% of the atoms' spin on two N, it has 4 La at 2.67 to 2.75 Å and 3 O at 3.10 to 3.19 Å, where O had 4 La at 2.39 to 2.45 Å and 3 O at 2.90 to 3.01 Å.", "Much of the conduction-band bottom lies on La, whose 4f levels r²SCAN misplaces, so the defect's levels are less sure than usual."]}, "run_times": {"this_property": ["Our DFT code, r²SCAN single point (24 atoms, 24 k-points): 19 s on 4 vCPUs (Intel Xeon).", "Our DFT code, HSE06 single point with band energies (24 atoms, 24 k-points, bands at 3 k-points): 4.4 min on 32 vCPUs (Intel Xeon).", "Our DFT code, r²SCAN single point with band energies (24 atoms, 40 k-points, bands at 4 k-points): 13 s on 16 vCPUs (Intel Xeon).", "Our DFT code, r²SCAN DFPT Γ-point phonons, permittivity and Born charges with their ground state (24 atoms, 40 k-points, 160-point k-mesh for the field's response in a reduced basis): 66 min on 16 vCPUs (AMD EPYC).", "pydefect, finite-size charge corrections, 19 runs: 1 to 8 s each on 4 vCPUs, summing to 46 s.", "Its runs, timed or not, include those on the perfect crystal, and the semilocal search for the defect's structures."]}}